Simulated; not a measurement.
{"formula": "Lu2Si2O7", "space_group": "P4_32_12", "property": "surface energy and band edges", "of": {"face": "(1 0 1)", "termination": "O, with O at 0.52 Å beneath it as cut"}, "method": {"name": "r²SCAN on a slab, with HSE06 for the band edges that are marked so", "program": "dft", "known_error": "In our tests on ten faces, ionisation energies were on average 0.4 eV off in HSE06 and 0.8 in r²SCAN, and up to 1.1 and 1.7 too low (MgO), and seven faces' affinities 0.3 and 0.4 eV off on average, and up to 0.9 and 1.2; the surface energy is untested."}, "notes": ["The band edges are the crystal's own, and leave out the face's states in the gap.", "The cut isn't flat, but goes round some atoms.", "The cut breaks 20.1 Lu–O (2.16 to 2.49 Å) bonds per nm², for the two new faces together.", "The slab is bare and stoichiometric. A learned potential (PET-OMat) chose its cut and starting positions, from which r²SCAN relaxed it, with its middle held. A reconstruction may have been missed.", "The remaining notes are on the crystal's structure and ground state.", "A real form can lie above another if it is made at high pressure or temperature. DFT can also misrank two forms, as r²SCAN puts rutile above anatase, and hcp Co above bcc.", "The gap in r²SCAN is typically 20 to 30% too narrow, by our tests."], "caution": "Some of these results are doubtful; see the notes after them.", "structure": {"cell": {"a": 6.556, "c": 11.953}, "sites": [["Lu", "8b", 0.1247, 0.3523, 0.3841], ["Si", "8b", 0.0987, 0.1528, 0.8721], ["O", "4a", 0.185, 0.185, 0], ["O", "8b", 0.0286, 0.0684, 0.6248], ["O", "8b", 0.0535, 0.6649, 0.3238], ["O", "8b", 0.1385, 0.3058, 0.2017]], "relaxed_in": "r²SCAN", "starting_structure": "a measured one from the Crystallography Open Database", "slab": {"atoms": 132, "thickness_A": 17.2, "surface_cell": {"a": 6.56, "b": 13.63, "gamma": 90.0}}}, "values": {"surface_energy_J_per_m2": 1.45, "ionisation_energy_eV": 7.63, "electron_affinity_eV": 1.75, "ionisation_energy_hse06_eV": 8.47, "electron_affinity_hse06_eV": 1.44, "gap_at_face_eV": 4.14, "filled_surface_states_above_valence_top_eV": 1.02, "empty_surface_states_below_conduction_bottom_eV": 0.71, "tensile_surface_stress_averaged_over_directions_N_per_m": -0.2, "outer_atoms_move_out_from_slab_middle_A": {"O": -0.08}}, "ground_state": {"method": "r²SCAN", "program": "dft", "energy_above_hull_meV_per_atom": 9, "magnetic_order": "none"}, "notes_on_the_results": {"notes": ["The surface stress isn't converged with thickness: a thinner slab gives 0.2 N/m.", "The remaining notes are on the crystal's structure and ground state.", "The crystal lies 9 meV per atom above another structure of this formula, a measured one (COD 8100597) in space group C2/m."]}, "run_times": {"this_property": ["The learned potential PET-OMat, first guess at the structure, which DFT may not use (44 atoms): 11 s on 4 vCPUs (AMD EPYC).", "The learned potential PET-OMat, screening and relaxations of candidate slabs, 4 runs: from 4.5 min (at most 128 atoms, 1 face) to 28 min (at most 200 atoms, 9 faces) on 16 vCPUs, summing to 47 min.", "r²SCAN relaxation in a fixed cell, 6 runs (cell with vacuum): from 26 s (44 atoms, 9 k-points, 6 steps) to 1.7 min (132 atoms, 6 k-points, 7 steps) on 16 vCPUs (AMD EPYC), summing to 7.3 min.", "r²SCAN single point, 8 runs (cell with vacuum): from 22 s (44 atoms, 16 k-points) to 1.9 min (132 atoms, 8 k-points) on 16 vCPUs (AMD EPYC), summing to 7.2 min.", "r²SCAN single point, 4 runs (44 atoms): from 31 s (4 k-points, cell with vacuum) to 62 s (40 k-points) on 4 vCPUs (AMD EPYC), summing to 3.0 min.", "r²SCAN single point with band energies, 3 runs (cell with vacuum): from 1.7 min (88 atoms, 16 k-points, bands at 16 k-points) to 3.5 min (132 atoms, 8 k-points, bands at 14 k-points) on 16 vCPUs (AMD EPYC), summing to 8.4 min.", "r²SCAN single point with band energies, 2 runs (44 atoms, 18 k-points, bands at 1 k-point): 22 to 23 s each on 4 vCPUs (AMD EPYC).", "HSE06 single point with band energies (44 atoms, 18 k-points, bands at 2 k-points): 64 s on 16 vCPUs (AMD EPYC).", "HSE06 single point, 3 runs (cell with vacuum): from 41 s (44 atoms, 4 k-points) to 2.5 min (88 atoms, 4 k-points) on 16 vCPUs (AMD EPYC), summing to 4.5 min.", "Together these used 20 vCPU-hours.", "These runs were for 3 cuts of its faces together."]}}